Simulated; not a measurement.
{"formula": "Cs5HI4", "space_group": "I4", "property": "electric field gradients and quadrupole couplings", "method": {"name": "r²SCAN+rVV10", "program": "dft", "known_error": "In our tests on 74 crystals, 83 quadrupole couplings of various elements lay typically 10% from the measured ones, and within 25% four times in five, though small ones can be far off."}, "notes": ["The gradients are for atoms at rest. Vzz is the tensor's principal value of largest size. A coupling is the size of eQVzz/h, for the isotope's tabulated quadrupole moment Q (Stone, IAEA, INDC(NDS)-0833, 2021). A site's number counts its element's sites in the structure's order.", "Spin–orbit coupling is left out, which can move the gradients at and beside I. In our tests it moved some heavy elements' by next to nothing, and Bi's in Bi₂Se₃ by over half.", "Our tests had no ²H.", "The remaining notes are on the crystal's structure and ground state.", "The gap in r²SCAN+rVV10 is typically 20 to 30% too narrow, by our tests."], "structure": {"cell": {"a": 11.706, "c": 7.583}, "sites": [["Cs", "2a", 0, 0, 0], ["Cs", "8c", 0.0926, 0.2688, 0.4514], ["H", "2a", 0, 0, 0.4171], ["I", "8c", 0.087, 0.3046, 0.9499]], "relaxed_in": "r²SCAN+rVV10", "starting_structure": "a calculated one from the Alexandria database"}, "values": {"sites": {"Cs1": {"Vzz_1e21_V_per_m2": 4.29, "asymmetry": 0.0, "isotope": "133Cs", "quadrupole_coupling_size_MHz": 0.356, "highest_NQR_line_MHz": 0.076}, "Cs2": {"Vzz_1e21_V_per_m2": 0.76, "asymmetry": 0.58, "isotope": "133Cs", "quadrupole_coupling_size_MHz": 0.063, "highest_NQR_line_MHz": 0.013}, "H": {"Vzz_1e21_V_per_m2": -0.012, "asymmetry": 0.0, "isotope": "2H", "quadrupole_coupling_size_MHz": 0.0008, "highest_NQR_line_MHz": 0.0006}, "I": {"Vzz_1e21_V_per_m2": -2.04, "asymmetry": 0.73, "Vzz_axis": "at right angles to c", "isotope": "127I", "quadrupole_coupling_size_MHz": 33.9, "highest_NQR_line_MHz": 9.38}}}, "ground_state": {"method": "r²SCAN+rVV10", "program": "dft", "energy_above_hull_meV_per_atom": 63, "magnetic_order": "none"}, "notes_on_the_results": {"notes": ["By Löwdin's projections, I's p orbital along the axis of Vzz holds 1.80 electrons, and the two across it 1.79 each on average. These counts move charge from anions to cations, so they compare only between sites with like neighbours, and to about 0.03 electron. In our tests an imbalance of under 0.2 electron followed the gradient poorly."]}, "run_times": {"this_property": ["r²SCAN+rVV10 single point with electric field gradients (10 atoms, 96 k-points): 71 s on 4 vCPUs (Intel Xeon).", "r²SCAN+rVV10 single point (10 atoms, 96 k-points): 94 s on 4 vCPUs (Intel Xeon).", "Together these used 11 vCPU-minutes."]}}